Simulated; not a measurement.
{"material": "amorphous SiO₂/largely crystalline HfO₂ with an oxide layer of 50% Be and 50% Ti", "family": "dipole layers between amorphous silica and largely crystalline hafnia", "design": {"dopant": "Ti", "codopant": "Be", "share": 50}, "added_cations_1e14_per_cm2": {"Be": 3.63, "Ti": 3.63}, "method": "Learned potentials made this structure. NEP89 quenched the two films, and PET-MAD relaxed them, and then, with every mass set to 25 u, melted the middle of the stack at 5000 K, held it at 3200 K for 4.5 ps, cooled it to 1400 K in 9 ps and then to 100 K, and relaxed it. r²SCAN at 500 eV (PAW, Γ point, dipole correction) then relaxed it for up to 12 steps, towards 0.12 eV/Å. Atoms tagged 0 stayed where the potentials put them, and those tagged 2 moved as one body. The undoped stacks' and crystalline oxides' values were calculated beforehand in the DFT code, with the same PAW files. A threshold shift is the vacuum step of a blank, which is the same stack with a layer of HfO₂, less this stack's.", "check_against_measurements": "This method missed its check: for six elements, differences between mean shifts were 0.32 V off, where 0.25 was allowed and predicting no change gives 0.44. That supports a large change's direction, and not its size. The other quantities are unchecked. No measured shift was compared for Be. Measured with Ti alone, in other stacks: about +0.25 V for 1 nm of its oxide (Maeng et al., Applied Physics Letters 96, 082905, 2010).", "limits": "There is no silicon channel, gate metal or fixed charge, and the layer was put at the interface by hand. The potentials have no explicit long-range electrostatics. PET-MAD's energies favour large dipoles more than r²SCAN's do, so it probably exaggerates differences between layers. The slab's free faces can set its gap. The melt's height is fixed by an assumed volume for each oxide, which the added thickness mostly repeats.", "note": "This is one small glass. Its step scatters from glass to glass by 0.6 to 1.2 V, depending on the layer, so only the mean of many is a prediction. A state's shares are as the DFT code divides it among the atoms, and another division would give other shares.", "zero_of_the_shifts": "The blank only adds HfO₂ to HfO₂, which should shift nothing, yet its vacuum step lies 0.26 ± 0.05 V from that of the stack with no layer, for an unknown cause. So the zero of these shifts is unsure by about that much, and those from the blank were mostly more negative than the measured ones.", "threshold_shift_of_all_cells_V": {"mean": 0.081, "standard_error": 0.068, "cells": 128, "mean_from_the_stack_with_no_layer": 0.345}, "r2SCAN": {"vacuum_step_hafnia_less_silica_eV": -2.054, "slab_gap_eV": 2.987, "highest_filled_state_shares": {"O": 0.95, "Si": 0.0, "Hf": 0.04, "Ti": 0.0, "Be": 0.0}, "lowest_empty_state_shares": {"O": 0.22, "Si": 0.0, "Hf": 0.06, "Ti": 0.72, "Be": 0.0}, "threshold_shift_V": 0.466, "largest_force_left_eV_per_angstrom": 0.075, "dopants": {"Be": {"effective_coordination_number": 3.17, "oxygen_bond_angstrom": 1.565, "share_of_its_oxygens_on_Si": 0.08, "share_of_its_oxygens_on_Hf": 0.83}, "Ti": {"effective_coordination_number": 3.94, "oxygen_bond_angstrom": 1.846, "share_of_its_oxygens_on_Si": 0.41, "share_of_its_oxygens_on_Hf": 0.59}}, "Si_O_Si_bridges": 41, "oxygens_on_one_Si": 14, "O_O_bonds": 0}, "structure_from_the_learned_potentials": {"cell_angstrom": [10.5, 10.5, 28.0], "elements": "O Si O O Si O O O O O O O Si Si O O Si Si O O Si O O O O O O Si Si O Si Si O Si Si Si O Si O O O Si Si O O O O O Si Si O O Si Si O O O O O O Si O O O O Si O O O O Si O O O O Hf O O Hf O O O O O O O Hf O O O O O O Hf O O O O Hf O O O Hf Hf O O Hf Hf O O O O O O O O Hf O Hf O Hf Hf O Hf O Hf O Hf O Hf Hf O Hf O O Hf O Hf Hf O O Hf O Hf Ti O O Ti Ti O Ti O O Be O Be O O O O Be O Be O", "tags": "11101010001001110000010010011111101100010101111100010010000101001011001012222211221111222121212211221211112221111112122212222121211121212221121111111111111111111111", "positions_angstrom": [[3.408, 5.834, 10.045], [3.687, 9.581, 15.403], [9.377, 10.193, 11.51], [10.174, 3.996, 5.137], [4.892, 2.414, 11.064], [6.128, 1.006, 5.614], [5.574, 1.434, 10.007], [4.032, 7.667, 8.238], [0.287, 7.834, 7.452], [8.171, 8.088, 7.802], [4.112, 0.016, 13.028], [9.475, 1.37, 5.528], [5.433, 10.312, 6.509], [3.428, 4.352, 9.458], [9.794, 8.393, 9.788], [6.867, 0.028, 11.794], [9.619, 8.668, 8.202], [2.504, 10.096, 6.77], [2.319, 4.42, 5.515], [2.261, 8.677, 5.968], [0.765, 8.012, 5.908], [6.752, 6.973, 9.847], [1.303, 0.606, 6.398], [10.314, 9.224, 5.297], [7.152, 1.179, 14.235], [5.412, 8.695, 6.191], [7.575, 3.194, 5.438], [2.367, 6.601, 11.008], [3.192, 0.18, 11.719], [4.715, 3.761, 10.218], [6.654, 7.181, 11.467], [8.18, 0.741, 11.194], [10.066, 4.111, 9.749], [4.936, 7.294, 6.934], [7.2, 2.477, 13.187], [0.806, 4.109, 10.774], [6.409, 2.52, 7.741], [6.594, 1.3, 8.802], [6.242, 6.45, 7.381], [2.068, 3.608, 9.898], [8.523, 5.543, 8.36], [9.502, 8.568, 11.383], [10.264, 0.127, 6.182], [8.017, 1.069, 9.588], [0.527, 3.245, 12.057], [3.45, 1.736, 11.319], [6.292, 6.775, 14.997], [8.143, 7.763, 11.796], [9.132, 2.937, 5.845], [0.816, 5.0, 5.769], [6.099, 10.469, 7.992], [2.01, 7.855, 10.05], [6.217, 2.586, 6.116], [9.75, 4.507, 8.234], [1.07, 5.658, 11.284], [9.269, 3.171, 7.449], [0.504, 5.069, 7.367], [4.152, 6.164, 6.057], [0.719, 6.55, 5.204], [3.697, 9.626, 10.559], [3.755, 4.588, 6.288], [3.098, 6.959, 12.39], [2.544, 9.824, 8.362], [3.454, 4.271, 7.852], [0.034, 7.916, 12.466], [7.463, 6.754, 8.374], [6.017, 5.926, 12.286], [8.328, 2.127, 12.056], [3.888, 0.28, 6.368], [4.923, 3.544, 5.789], [3.175, 8.689, 9.297], [9.679, 10.195, 7.644], [0.945, 2.446, 14.501], [2.81, 2.334, 20.843], [0.084, 2.326, 21.038], [4.214, 7.576, 21.333], [2.842, 0.577, 22.794], [8.094, 0.578, 22.795], [7.27, 5.139, 15.443], [1.611, 0.722, 18.518], [0.078, 5.822, 21.042], [8.088, 4.077, 22.809], [1.28, 7.889, 18.4], [1.6, 3.958, 19.155], [10.005, 0.135, 14.527], [4.029, 5.44, 14.467], [9.461, 4.073, 21.334], [2.838, 4.074, 22.804], [0.404, 0.571, 22.853], [8.996, 7.506, 19.045], [2.802, 5.82, 20.846], [6.906, 3.718, 18.461], [8.052, 5.82, 20.848], [7.867, 5.53, 18.791], [8.061, 2.336, 20.848], [0.085, 9.321, 21.034], [2.277, 3.074, 16.795], [4.97, 0.13, 15.497], [1.552, 2.325, 22.426], [8.091, 7.574, 22.799], [3.855, 7.631, 19.232], [5.65, 7.58, 22.863], [5.925, 9.947, 13.384], [10.298, 7.273, 17.209], [6.217, 6.535, 18.37], [9.296, 4.108, 19.245], [4.214, 4.077, 21.333], [6.803, 2.328, 22.43], [5.331, 9.325, 21.042], [4.101, 0.378, 19.181], [9.106, 0.552, 19.228], [8.651, 6.581, 14.308], [6.19, 9.127, 18.096], [4.129, 4.269, 19.036], [7.35, 0.838, 17.335], [0.4, 7.574, 22.858], [5.305, 0.443, 17.462], [5.654, 0.577, 22.856], [9.466, 7.572, 21.33], [5.647, 4.077, 22.862], [8.382, 0.1, 15.547], [4.22, 0.579, 21.33], [2.839, 7.574, 22.801], [6.798, 5.826, 22.434], [5.335, 2.329, 21.041], [8.48, 2.398, 18.537], [5.328, 5.828, 21.047], [2.45, 9.52, 18.788], [2.809, 9.324, 20.845], [2.497, 5.606, 18.692], [8.1, 9.377, 18.671], [3.696, 9.242, 17.079], [1.551, 9.321, 22.426], [0.883, 5.549, 17.225], [8.061, 9.324, 20.846], [2.789, 2.426, 18.62], [0.397, 4.072, 22.86], [9.471, 0.573, 21.328], [6.801, 9.326, 22.428], [4.728, 2.297, 17.654], [9.525, 2.667, 16.857], [1.547, 5.821, 22.43], [7.438, 9.121, 14.65], [0.599, 3.75, 16.205], [10.412, 6.712, 13.898], [8.62, 5.781, 16.911], [2.262, 10.277, 15.147], [1.136, 0.655, 14.008], [4.907, 7.542, 17.785], [4.263, 8.346, 14.582], [4.618, 6.728, 13.429], [0.417, 7.592, 15.343], [5.694, 8.266, 12.279], [7.505, 7.601, 14.536], [0.385, 4.881, 14.359], [0.614, 3.581, 13.481], [5.632, 4.51, 16.425], [7.591, 3.749, 14.088], [9.086, 9.139, 16.939], [1.668, 0.148, 12.326], [5.363, 3.749, 17.887], [3.76, 6.228, 17.062], [4.386, 5.309, 15.93], [5.756, 2.627, 12.43]]}, "structure_after_r2SCAN": {"cell_angstrom": [10.5, 10.5, 28.0], "elements": "O Si O O Si O O O O O O O Si Si O O Si Si O O Si O O O O O O Si Si O Si Si O Si Si Si O Si O O O Si Si O O O O O Si Si O O Si Si O O O O O O Si O O O O Si O O O O Si O O O O Hf O O Hf O O O O O O O Hf O O O O O O Hf O O O O Hf O O O Hf Hf O O Hf Hf O O O O O O O O Hf O Hf O Hf Hf O Hf O Hf O Hf O Hf Hf O Hf O O Hf O Hf Hf O O Hf O Hf Ti O O Ti Ti O Ti O O Be O Be O O O O Be O Be O", "tags": "11101010001001110000010010011111101100010101111100010010000101001011001012222211221111222121212211221211112221111112122212222121211121212221121111111111111111111111", "positions_angstrom": [[3.404, 5.807, 9.991], [3.95, 9.317, 15.275], [9.474, 10.118, 11.45], [10.174, 3.996, 5.137], [4.974, 2.412, 11.129], [6.128, 1.006, 5.614], [5.639, 1.461, 10.042], [4.032, 7.667, 8.238], [0.287, 7.834, 7.452], [8.171, 8.088, 7.802], [4.278, -0.176, 12.98], [9.475, 1.37, 5.528], [5.433, 10.312, 6.509], [3.458, 4.309, 9.454], [9.842, 8.316, 9.76], [6.963, -0.091, 11.65], [9.619, 8.668, 8.202], [2.504, 10.096, 6.77], [2.319, 4.42, 5.515], [2.261, 8.677, 5.968], [0.765, 8.012, 5.908], [6.78, 6.969, 9.83], [1.303, 0.606, 6.398], [10.314, 9.224, 5.297], [7.421, 1.01, 14.12], [5.412, 8.695, 6.191], [7.575, 3.194, 5.438], [2.427, 6.562, 11.015], [3.378, 0.076, 11.668], [4.722, 3.758, 10.295], [6.796, 7.078, 11.435], [8.274, 0.643, 11.062], [10.101, 4.154, 9.75], [4.936, 7.294, 6.934], [7.394, 2.337, 13.107], [0.842, 4.045, 10.759], [6.409, 2.52, 7.741], [6.594, 1.3, 8.802], [6.242, 6.45, 7.381], [2.109, 3.552, 9.894], [8.523, 5.543, 8.36], [9.616, 8.494, 11.351], [10.264, 0.127, 6.182], [8.057, 1.005, 9.483], [0.549, 3.101, 11.976], [3.568, 1.676, 11.423], [6.602, 6.596, 14.915], [8.277, 7.656, 11.788], [9.132, 2.937, 5.845], [0.816, 5.0, 5.769], [6.099, 10.469, 7.992], [2.076, 7.864, 10.118], [6.217, 2.586, 6.116], [9.75, 4.507, 8.234], [1.15, 5.577, 11.368], [9.269, 3.171, 7.449], [0.504, 5.069, 7.367], [4.152, 6.164, 6.057], [0.719, 6.55, 5.204], [3.879, 9.592, 10.466], [3.755, 4.588, 6.288], [3.203, 6.826, 12.39], [2.544, 9.824, 8.362], [3.454, 4.271, 7.852], [0.193, 7.851, 12.38], [7.463, 6.754, 8.374], [6.212, 5.776, 12.207], [8.426, 2.03, 11.895], [3.888, 0.28, 6.368], [4.923, 3.544, 5.789], [3.203, 8.679, 9.274], [9.679, 10.195, 7.644], [1.317, 2.216, 14.339], [3.267, 1.986, 20.611], [0.542, 1.978, 20.806], [4.671, 7.227, 21.101], [3.3, 0.229, 22.562], [8.551, 0.23, 22.563], [7.616, 4.963, 15.303], [2.054, 0.413, 18.293], [0.535, 5.474, 20.81], [8.545, 3.729, 22.577], [1.663, 7.631, 18.168], [2.033, 3.625, 18.978], [10.299, -0.073, 14.346], [4.324, 5.126, 14.283], [9.918, 3.725, 21.102], [3.295, 3.726, 22.572], [0.861, 0.223, 22.621], [9.424, 7.177, 18.82], [3.259, 5.472, 20.614], [7.335, 3.394, 18.218], [8.509, 5.472, 20.616], [8.312, 5.186, 18.575], [8.518, 1.988, 20.616], [0.542, 8.973, 20.802], [2.71, 2.878, 16.596], [5.266, -0.163, 15.322], [2.009, 1.977, 22.194], [8.548, 7.225, 22.567], [4.31, 7.271, 18.994], [6.107, 7.232, 22.631], [6.137, 9.811, 13.282], [10.708, 6.981, 16.962], [6.662, 6.174, 18.056], [9.728, 3.762, 19.019], [4.671, 3.729, 21.101], [7.26, 1.98, 22.198], [5.788, 8.977, 20.81], [4.544, 0.046, 18.989], [9.539, 0.198, 18.998], [8.974, 6.398, 14.163], [6.605, 8.782, 17.867], [4.569, 3.926, 18.824], [7.728, 0.523, 17.171], [0.857, 7.226, 22.626], [5.693, 0.106, 17.277], [6.111, 0.229, 22.624], [9.923, 7.223, 21.098], [6.104, 3.729, 22.63], [8.691, -0.148, 15.358], [4.677, 0.23, 21.098], [3.296, 7.225, 22.569], [7.255, 5.478, 22.202], [5.792, 1.981, 20.809], [8.898, 2.049, 18.319], [5.785, 5.48, 20.815], [2.856, 9.199, 18.59], [3.266, 8.976, 20.613], [2.925, 5.27, 18.474], [8.518, 9.034, 18.435], [4.08, 8.947, 16.925], [2.008, 8.973, 22.194], [1.288, 5.269, 17.074], [8.518, 8.976, 20.614], [3.213, 2.114, 18.386], [0.854, 3.724, 22.628], [9.928, 0.225, 21.096], [7.258, 8.977, 22.196], [5.151, 1.966, 17.434], [9.951, 2.307, 16.66], [2.004, 5.473, 22.198], [7.705, 8.926, 14.44], [0.979, 3.489, 16.04], [10.728, 6.475, 13.672], [9.075, 5.452, 16.711], [2.522, 10.023, 15.113], [1.449, 0.421, 13.917], [5.336, 7.19, 17.514], [4.441, 8.035, 14.5], [4.789, 6.515, 13.325], [0.846, 7.292, 15.103], [5.817, 8.119, 12.235], [7.798, 7.401, 14.35], [0.656, 4.63, 14.265], [0.841, 3.351, 13.383], [5.99, 4.186, 16.202], [7.913, 3.586, 13.964], [9.443, 8.816, 16.679], [1.844, -0.062, 12.211], [5.788, 3.419, 17.651], [4.14, 5.885, 16.849], [4.712, 4.925, 15.726], [5.896, 2.55, 12.47]]}, "run_times": ["melt and quench of 2 cells with the learned potential PET-MAD, 64 runs (164 atoms): 2,217 to 6,527 s each on 4 vCPUs (AMD EPYC, Intel Xeon).", "r²SCAN relaxation, 128 runs (164 atoms): 104 to 839 s each on 16 vCPUs (AMD EPYC, Intel Xeon).", "HSE06 single point, 4 runs (164 atoms): 380 to 562 s each on 16 vCPUs (AMD EPYC)."]}